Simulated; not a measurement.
{"formula": "Na4RuN3", "space_group": "Cc", "property": "altermagnetism and spin splitting", "method": {"name": "r²SCAN", "program": "dft", "known_error": "Its classing of a given order agreed with a second analysis for all 137 antiferromagnets in our tests, and r²SCAN overstated the largest splitting by 40% in the one metal that we set against photoemission (Yang et al., arXiv:2405.12575)."}, "notes": ["These values belong to the calculated collinear order, which may well not be the real one, and another order would have others.", "The remaining notes are on the crystal's structure and ground state.", "r²SCAN can choose the wrong magnetic order, or give one to a crystal that really has none."], "caution": "Some of these results are doubtful; see the notes after them.", "values": {"is_altermagnet": true, "largest_spin_moment_within_a_sphere_μB": 0.31, "wave_type": "d", "mean_splitting_in_the_top_1_eV_of_filled_states_eV": 0.012, "mean_splitting_in_the_bottom_1_eV_of_empty_states_eV": 0.055, "largest_splitting_in_those_filled_states_eV": 0.027, "is_clearly_below_other_sorts_of_order": false, "best_other_order_less_best_altermagnet_meV_per_magnetic_atom": 0.3}, "structure": {"cell": {"a": 10.839, "b": 5.959, "c": 8.662, "beta": 114.22}, "sites": [["Na", "4a", 0, 0.1526, 0], ["Na", "4a", 0.0783, 0.3087, 0.678], ["Na", "4a", 0.1921, 0.1678, 0.4074], ["Na", "4a", 0.279, 0.3274, 0.0711], ["Ru", "4a", 0.4074, 0.1541, 0.79], ["N", "4a", 0.0623, 0.4982, 0.9166], ["N", "4a", 0.2496, 0.0159, 0.6961], ["N", "4a", 0.4471, 0.4279, 0.7417]], "relaxed_in": "r²SCAN", "starting_structure": "a guess, made by putting other elements into another crystal's structure, and relaxing or resizing it with learned potentials"}, "ground_state": {"method": "r²SCAN", "program": "dft", "energy_above_hull_meV_per_atom": 0, "magnetic_order": "antiferromagnetic"}, "notes_on_the_results": {"notes": ["In the calculated order, spins are opposed in all of the Ru–Ru pairs at 4.70 Å and in all at 5.49 Å. The real crystal's pattern can be another.", "It is an altermagnet, of d-wave type. No translation or inversion takes one spin's atoms to the other's, but a glide reflection does. So the two spins' bands are split, with a sign that changes across two surfaces through Γ. Of the orders that were searched, the best that isn't an altermagnet lies within 1 meV per Ru of it, which is too close to rank. That compares the best order of each sort on the structure and k-points of the search's rougher runs, and so leaves out what each gains by relaxing. An order that alternates from cell to cell is no altermagnet. For each of the 5 distinct ways to double the cell, the one that is most like this order was also run, with no atom moved from this order's own relaxed structure. The lowest of those, which alternates across the (110) planes, lies within 1 meV per Ru of it, which is too close to rank. The energy that is given for the best other order counts the lowest of the doubled cells too.", "The splittings leave out spin–orbit coupling, and are between each band and the same band of the other spin at its k-point. A mean splitting is over a mesh of 251 k-points that is skewed to keep off the planes where symmetry allows no splitting. The largest splitting found in the top 1 eV of the filled states is 0.027 eV, between −0.06 and −0.03 eV from the valence top, at a point near k = (0.5, 0.33, −0.5). Bands are paired in order of energy, which understates a splitting where they cross. Here k is in the reciprocal axes of the conventional cell.", "The remaining notes are on the crystal's structure and ground state.", "Without a U, the gap in r²SCAN of a compound with moments on an open d shell can be several times too narrow.", "The ground state leaves out spin–orbit coupling, which is strong on Ru, and can change or remove the moments, and with them the order and any gap."]}, "run_times": {"this_property": ["r²SCAN single point with band energies (16 atoms, 189 k-points, bands at 125 k-points, spin-polarised): 53 s on 16 vCPUs (Intel Xeon).", "r²SCAN single point, 6 runs (spin-polarised): from 26 s (16 atoms, 96 k-points) to 68 s (32 atoms, 48 k-points) on 16 vCPUs (Intel Xeon), summing to 4.2 min.", "Together these used 82 vCPU-minutes."]}}